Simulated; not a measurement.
{"formula": "Sr0.967Ag0.033O", "space_group": "Fm-3m", "property": "random alloy", "of": {"alloy": "Sr1-xAgxO", "x": 0.033}, "method": {"name": "r²SCAN on a special quasirandom cell of 60 atoms, at 0 K and without the entropy of mixing; the gap is HSE06's without spin–orbit coupling, from that cell's highest filled level to its lowest empty one", "program": "The DFT code, and icet 4.0 for the arrangement", "known_error": "We have no test on such magnets, and in our tests on 44 magnetic insulators of 3d metals HSE06 missed the measured gap by 0.7 eV on average."}, "notes": ["The gap is that of one small arrangement, whose outermost levels may lie on a few atoms, so it can differ in a larger cell.", "In our tests two codes' mixing energies differed by up to 1.3 meV per atom, which here would be 0.08 eV in the interaction parameter.", "Without a U, r²SCAN's gap in a compound with moments on an open d shell can be several times too narrow, or missing.", "HSE06 can hold up the moments of an open d shell, and open a false gap in a compound that is really a metal, or make a real gap far too wide.", "The cell holds a single Ag atom, so it shows an isolated impurity and no clusters.", "The distances are means over each shared site's 6 nearest atoms.", "The formation energy is relative to fcc Sr (ferromagnetic in r²SCAN, unlike the real metal; the moments lower that metal by about 8 meV per Sr atom), fcc Ag and O₂ molecules."], "caution": "Some of these results are doubtful; see the notes after them.", "values": {"band_gap_eV": 1.07, "mixing_energy_meV_per_atom": 5.5, "interaction_parameter_eV_per_shared_site": 0.341, "formation_energy_eV_per_atom": -2.872, "net_spin_moment_μB_per_atom": 0.02, "mean_sizes_of_spin_moments_in_atomic_spheres_μB": {"Ag": 0.3}, "density_g_per_cm3": 5.08, "volume_Å3_per_atom": 17.04, "volume_above_vegards_law_percent": 0.3, "mean_nearest_neighbour_distances_Å": {"Sr–O": 2.57, "Ag–O": 2.56}}, "structure": {"cell": {"a": 5.147}, "sites": [[{"Sr": 0.967, "Ag": 0.033}, "4a", 0, 0, 0], ["O", "4b", 0.5, 0.5, 0.5]], "relaxed_in": "r²SCAN", "starting_structure": "one between the relaxed SrO and AgO, both begun in the structure of SrO, which is a measured one from the Crystallography Open Database"}, "ground_state": {"method": "r²SCAN", "program": "dft", "energy_above_hull_meV_per_atom": 17}, "notes_on_the_results": {"notes": ["By a learned potential, AgO would distort in this structure and gain 70 meV per atom. Its energy and volume leave that out, while the alloy's cell was free to distort, so the mixing energy may be too low, and the departure from Vegard's law may be the distortion's.", "Among measured and predicted phases the hull is of SrO (Fm-3m) and Sr2AgO3 (Immm), and lies 12 meV per atom below the end members in this structure, from which the mixing energy is taken.", "Neither end member was found to have moments, and the cell was started with parallel spins on Ag. Another cell, which was started without spin, gave a mixing energy of 7.9 meV per atom, at x = 0.0333. No other start was tried, so a lower state may exist.", "The structure is the supercell's average, in SrO's symmetry, and the atoms lie up to 0.22 Å from its sites. A learned potential took the relaxation's first steps, and DFT finished it."]}, "run_times": {"this_property": ["The learned potential PET-MAD, first guess at the structure, which DFT may not use, 2 runs (2 atoms): 10 to 15 s each on 4 vCPUs (Intel Xeon).", "r²SCAN single point, 2 runs (2 atoms): 3 s (7×7×7 k-mesh, spin-polarised) and 5 s (10×10×10 k-mesh) on 4 vCPUs (Intel Xeon).", "r²SCAN relaxation (2 atoms, 7×7×7 k-mesh, 5 steps): 3 s on 4 vCPUs (Intel Xeon 6975P-C).", "r²SCAN single point with band energies, 3 runs (2 atoms, 7×7×7 k-mesh): from 4 s (bands at 6 k-points) to 8 s (bands at 68 k-points) on 4 vCPUs (Intel Xeon), summing to 17 s.", "r²SCAN single point, 12 runs: from 4 s (2 atoms, 1,024 k-points, light settings) to 60 s (2 atoms, 6,300 k-points) on 4 vCPUs (Intel Xeon), summing to 2.2 min.", "r²SCAN single point, 2 runs: 19 s (2 atoms, 6,300 k-points) and 16 min (60 atoms, 210 k-points) on 16 vCPUs (Intel Xeon).", "r²SCAN single point (60 atoms, 210 k-points, spin-polarised): 11 min on 32 vCPUs (Intel Xeon).", "r²SCAN relaxation, 5 runs (2 atoms): from 4 s (11×11×11 k-mesh, 2 steps) to 15 s (15×15×15 k-mesh, spin-polarised, 4 steps) on 4 vCPUs (Intel Xeon), summing to 46 s.", "r²SCAN relaxation, 2 runs (60 atoms, 48 k-points): 5.7 min (6 steps) and 6.9 min (spin-polarised, 4 steps) on 16 vCPUs (Intel Xeon).", "r²SCAN single point with band energies (2 atoms, 12×12×12 k-mesh, bands at 256 k-points): 4 s on 4 vCPUs (Intel Xeon).", "r²SCAN single point with band energies, 2 runs (60 atoms, 210 k-points, spin-polarised): 12 min (bands at 59 k-points) and 17 min (bands at 94 k-points) on 32 vCPUs (Intel Xeon).", "The learned potential PET-OMat, relaxations of the shaken end members, with the choice of their supercell (60 atoms): 75 s on 4 vCPUs (Intel Xeon).", "icet and the learned potential PET-OMat, search for a special quasirandom structure, and its relaxation to start DFT from (60 atoms): 15 s on 4 vCPUs (Intel Xeon).", "r²SCAN relaxation, unconverged, 2 runs (60 atoms, 48 k-points, 6 steps): 5.3 min and 12 min (spin-polarised) on 16 vCPUs (Intel Xeon).", "HSE06 single point with band energies (60 atoms, 8 k-points, bands at 2 k-points, spin-polarised): 4.6 min on 32 vCPUs (Intel Xeon).", "Together these used 37 vCPU-hours.", "Its runs, timed or not, include those on its pure end members."]}}